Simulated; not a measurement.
{"formula": "RbIn2PuI6", "space_group": "R3", "property": "electric field gradients and quadrupole couplings", "method": {"name": "r²SCAN+U (U = 1 eV on Pu)", "program": "dft", "known_error": "In our tests on 74 crystals, none a known magnet or with a U, 83 quadrupole couplings lay typically 10% from the measured ones, but small ones can be far off, and in four salts with nearly degenerate d orbitals Fe's Mössbauer splittings were mostly 1.6 to 3 times too large."}, "notes": ["The gradients are for atoms at rest. Vzz is the tensor's principal value of largest size. A coupling is the size of eQVzz/h, for the isotope's tabulated quadrupole moment Q (Stone, IAEA, INDC(NDS)-0833, 2021). A site's number counts its element's sites in the structure's order.", "Spin–orbit coupling is left out, which can move the gradients at and beside In, Pu and I. In our tests it moved some heavy elements' by next to nothing, and Bi's in Bi₂Se₃ by over half.", "The remaining notes are on the crystal's structure and ground state.", "r²SCAN+U can choose the wrong magnetic order, or give one to a crystal that really has none."], "caution": "Some of these results are doubtful; see the notes after them.", "structure": {"cell": {"a": 8.692, "c": 22.622}, "sites": [["Rb", "3a", 0, 0, 0], ["In", "3a", 0, 0, 0.1953], ["In", "3a", 0, 0, 0.7091], ["Pu", "3a", 0, 0, 0.5138], ["I", "9b", 0.0516, 0.3524, 0.1054], ["I", "9b", 0.0657, 0.6907, 0.2683]], "relaxed_in": "r²SCAN+U (U = 1 eV on Pu)", "starting_structure": "a calculated one from the Alexandria database"}, "values": {"sites": {"Rb": {"Vzz_1e21_V_per_m2": 1.15, "asymmetry": 0.25, "isotope": "87Rb", "quadrupole_coupling_size_MHz": 3.7, "highest_NQR_line_MHz": 1.87}, "In1": {"Vzz_1e21_V_per_m2": 0.64, "asymmetry": 0.06, "isotope": "115In", "quadrupole_coupling_size_MHz": 12.0, "highest_NQR_line_MHz": 2.0}, "In2": {"Vzz_1e21_V_per_m2": -0.74, "asymmetry": 0.1, "isotope": "115In", "quadrupole_coupling_size_MHz": 13.8, "highest_NQR_line_MHz": 2.3}, "Pu": {"Vzz_1e21_V_per_m2": null}, "I1": {"Vzz_1e21_V_per_m2": -12.2, "asymmetry": 0.96, "Vzz_axis": "at 86° to its shortest bond (to Pu)", "isotope": "127I", "quadrupole_coupling_size_MHz": 204, "highest_NQR_line_MHz": 54.2}, "I2": {"Vzz_1e21_V_per_m2": -12.9, "asymmetry": 0.39, "isotope": "127I", "quadrupole_coupling_size_MHz": 214, "highest_NQR_line_MHz": 62.5}}}, "ground_state": {"method": "r²SCAN+U", "program": "dft", "energy_above_hull_meV_per_atom": 34, "magnetic_order": "ferromagnetic", "kind_of_order_is_decided_in_this_method": false}, "notes_on_the_results": {"notes": ["In 10²¹ V/m², Vzz comes out as +6.44 (asymmetry 0.73) at Pu. That isn't given as a value, since the f shell may be partly filled, and this calculation can't be relied on for which of its orbitals are filled.", "By Löwdin's projections, I1's p orbital along the axis of Vzz holds 1.85 electrons, and the two across it 1.74 each on average; I2's p orbital along the axis of Vzz holds 1.85 electrons, and the two across it 1.74 each on average. These counts move charge from anions to cations, so they compare only between sites with like neighbours, and to about 0.03 electron. In our tests an imbalance of under 0.2 electron followed the gradient poorly.", "The gradients are those of the magnetic state, whose order, uneven filling of the orbitals or slight distortion can give a site a gradient or an asymmetry that the structure's symmetry forbids. Where it makes a site's atoms differ, the largest is given. Vzz runs from −12.2 to −10.8 at I1 and from −12.9 to −11.7 at I2. An NQR line leaves out the hyperfine field of that order, which would split it.", "Where the asymmetry is near 1, Vzz's sign and axis say little.", "The remaining notes are on the crystal's structure and ground state.", "The ground state's moments on plutonium are the spins alone, without the orbital moments that spin–orbit coupling brings. The real moments on plutonium, and their order, may be quite different, or they may vanish.", "The magnetic order is undecided, since the lowest states are too close to rank with confidence. The spins lie 8.7 Å or more apart and hardly couple, so they would be paramagnetic at all but the lowest temperatures.", "An order of the f orbitals strains the crystal by up to 0.5% and shifts atoms by up to 0.03 Å, which is averaged out in the structure that is given.", "The electrons with a U may settle in several states, and this is the lowest that a search found in this cell."]}, "run_times": {"this_property": ["r²SCAN+U single point with electric field gradients (10 atoms, 80 k-points, spin-polarised): 2.0 min on 16 vCPUs (Intel Xeon).", "r²SCAN+U single point (10 atoms, 80 k-points, spin-polarised): 2.1 min on 16 vCPUs (Intel Xeon).", "Together these used 67 vCPU-minutes."]}}